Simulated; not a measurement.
{"formula": "Tl3VO4", "space_group": "Imm2", "property": "Raman spectrum", "method": {"name": "harmonic modes at Γ, from force constants, Born charges and Raman tensors by perturbation theory in r²SCAN, with Placzek's formula for a powder's areas at 532 nm and 300 K, off resonance", "program": "The DFT code, with our own scripts for the modes, their symmetries and their areas", "known_error": "In our tests on 40 insulators, half of 110 measured Raman lines were met within 1.4%, and nine in ten within 7%; the line of largest area was the one that is measured strongest in 8 of 10 crystals (whose spectra we took from memory), and no efficiency was set against a measured one."}, "notes": ["Strongest means of largest area. Widths aren't calculated, and a narrow line may stand taller.", "Only a few kinds of bond are examined in naming a mode's motion, so it may also stretch others.", "The vibrations are calculated without spin–orbit coupling, which can shift them with such heavy atoms.", "Stability away from Γ wasn't calculated.", "The remaining notes are on the crystal's structure and ground state.", "A real form can lie above another if it is made at high pressure or temperature. DFT can also misrank two forms, as r²SCAN puts rutile above anatase, and hcp Co above bcc.", "In our tests on thirteen oxides of pentavalent V, the gap in r²SCAN was from 13% narrower than the measured one to 30% wider, and more often wider.", "With spin–orbit coupling a gap in r²SCAN is usually too narrow, so it needn't be nearer the real one than the gap without."], "caution": "Some of these results are doubtful; see the notes after them.", "values": {"lines_allowed_by_symmetry": 21, "strongest_line_cm-1": 299, "strongest_line_percent_of_area": 27, "strongest_line_efficiency_1e-9_per_cm_per_sr": 520, "total_efficiency_1e-9_per_cm_per_sr": 1900, "lines": [{"frequency_cm-1": 25, "symmetry": "B2", "area_percent_of_strongest": null, "kinetic_energy_and_motion": "Tl 76%, O 23%"}, {"frequency_cm-1": 45, "symmetry": "A2", "area_percent_of_strongest": null, "kinetic_energy_and_motion": "Tl 96%"}, {"frequency_cm-1": 48, "symmetry": "B2", "area_percent_of_strongest": null, "kinetic_energy_and_motion": "Tl 72%, O 22%"}, {"frequency_cm-1": 51, "symmetry": "B1", "area_percent_of_strongest": 3, "kinetic_energy_and_motion": "Tl 97%"}, {"frequency_cm-1": 58, "symmetry": "A1", "area_percent_of_strongest": 8, "kinetic_energy_and_motion": "Tl 100%"}, {"frequency_cm-1": 84, "symmetry": "A1", "area_percent_of_strongest": 32, "kinetic_energy_and_motion": "Tl 99%"}, {"frequency_cm-1": 87, "symmetry": "B2", "area_percent_of_strongest": 14, "kinetic_energy_and_motion": "Tl 46%, O 35%, V 20%"}, {"frequency_cm-1": 100, "symmetry": "B1", "area_percent_of_strongest": 7, "kinetic_energy_and_motion": "O 58%, V 27%; shifts VO₄ groups"}, {"frequency_cm-1": 108, "symmetry": "A2", "area_percent_of_strongest": 3, "kinetic_energy_and_motion": "O 96%; turns VO₄ groups"}, {"frequency_cm-1": 118, "symmetry": "B1", "area_percent_of_strongest": 15, "kinetic_energy_and_motion": "O 95%; turns VO₄ groups"}, {"frequency_cm-1": 121, "symmetry": "B2", "area_percent_of_strongest": 9, "kinetic_energy_and_motion": "O 71%, Tl 22%"}, {"frequency_cm-1": 133, "symmetry": "A1", "area_percent_of_strongest": 5, "kinetic_energy_and_motion": "O 45%, V 38%, Tl 17%; shifts VO₄ groups"}, {"frequency_cm-1": 296, "symmetry": "A1", "area_percent_of_strongest": 55, "kinetic_energy_and_motion": "O 95%; bends VO₄ groups"}, {"frequency_cm-1": 299, "symmetry": "A2", "area_percent_of_strongest": 100, "kinetic_energy_and_motion": "O 100%; bends VO₄ groups"}, {"frequency_cm-1": 339, "symmetry": "A1", "area_percent_of_strongest": 9, "kinetic_energy_and_motion": "O 87%; bends VO₄ groups"}, {"frequency_cm-1": 344, "symmetry": "B1", "area_percent_of_strongest": 2, "kinetic_energy_and_motion": "O 75%, V 25%; bends VO₄ groups"}, {"frequency_cm-1": 345, "symmetry": "B2", "area_percent_of_strongest": 6, "kinetic_energy_and_motion": "O 79%, V 21%; bends VO₄ groups"}, {"frequency_cm-1": 726, "symmetry": "B1", "area_percent_of_strongest": "<1", "kinetic_energy_and_motion": "O 60%, V 40%; stretches V–O antisymmetrically"}, {"frequency_cm-1": 753, "symmetry": "A1", "area_percent_of_strongest": 5, "kinetic_energy_and_motion": "O 64%, V 36%; stretches V–O antisymmetrically"}, {"frequency_cm-1": 760, "symmetry": "B2", "area_percent_of_strongest": 5, "kinetic_energy_and_motion": "O 61%, V 39%; stretches V–O antisymmetrically"}, {"frequency_cm-1": 833, "symmetry": "A1", "area_percent_of_strongest": 86, "kinetic_energy_and_motion": "O 99%; stretches V–O symmetrically"}], "optical_modes_by_where_symmetry_allows_them": {"Raman": "3A2", "Raman and infrared": "7A1 + 5B1 + 6B2"}, "mean_electronic_permittivity": 5.2}, "structure": {"cell": {"a": 5.881, "b": 8.235, "c": 6.497}, "sites": [["Tl", "2a", 0, 0, 0], ["Tl", "4d", 0, 0.2351, 0.4724], ["V", "2b", 0, 0.5, 0.9577], ["O", "4c", 0.2545, 0, 0.311], ["O", "4d", 0, 0.3289, 0.1058]], "relaxed_in": "r²SCAN", "starting_structure": "a calculated one from the Materials Project"}, "ground_state": {"method": "r²SCAN", "program": "dft", "energy_above_hull_meV_per_atom": 7, "magnetic_order": "none"}, "notes_on_the_results": {"notes": ["Its lines under 50 cm⁻¹ aren't counted among the strongest, in the shares or in the efficiencies. They lie close to the laser's own line, and their areas go nearly as the inverse square of an unsure frequency. As calculated, and in percent of the strongest line above 50 cm⁻¹, those areas are 169 at 25, 10 at 45 and 3 at 48 cm⁻¹.", "The line at 833 cm⁻¹ is 86% as strong as the strongest, so a small error could make them change places.", "For the three strongest lines above 50 cm⁻¹, the sites with at least 15% of the kinetic energy are: O1 (59%) and O2 (40%) in the A2 line at 299 cm⁻¹; O2 (61%) and O1 (38%) in the A1 line at 833 cm⁻¹; O1 (77%) and O2 (18%) in the A1 line at 296 cm⁻¹. An element's sites are numbered in the structure's order.", "With a least direct gap of only 2.89 eV in r²SCAN, the Raman strengths are rough, and in our test a gap of 1.2 eV gave ZnO the wrong strongest line. They grow fast as a gap narrows, so any error in the gap shows in them, and a laser of 2.33 eV that is near the real gap, or above it, gives other strengths, by resonance.", "Polar modes are given at their transverse frequencies, with only the Raman area that is scattered within about 15 cm⁻¹ of those. Their longitudinal and oblique waves scatter at other frequencies, up to 845 cm⁻¹, and are left out of the lines, the total and the shares.", "The remaining notes are on the crystal's structure and ground state.", "The crystal lies 7 meV per atom above another structure of this formula, one from our own calculations in space group P6_3."]}, "run_times": {"this_property": ["r²SCAN DFPT Γ-point phonons, permittivity and Born charges with their ground state (8 atoms, 108 k-points, further k-points of its own for the field's response): 24 s on 16 vCPUs (AMD EPYC).", "r²SCAN DFPT Γ-point phonons with their ground state (8 atoms, 384 k-points): 49 s on 16 vCPUs (AMD EPYC).", "r²SCAN DFPT Raman tensors and χ⁽²⁾ with their ground state (8 atoms, 4×4×4 k-mesh, further k-points of its own for the field's response): 49 s on 16 vCPUs (AMD EPYC).", "Together these used 33 vCPU-minutes."]}}